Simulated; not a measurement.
{"formula": "CuTa2O6", "space_group": "P4_2/mnm", "property": "orbital make-up of the electronic states", "method": {"name": "r²SCAN, with Löwdin's projections of the states", "program": "our DFT code", "known_error": "In our tests on 61 crystals, our DFT code and VASP agreed within 0.05 eV on a centre and 1 point on a share nine times in ten, but another choice of orbitals often changes a share by 10 to 60% of itself, and typically moves a centre by 0.1 eV, or by 0.3 for an early metal's d and 0.7 for a metal's p."}, "notes": ["Our DFT code projects the states on free atoms' orbitals, made orthogonal by Löwdin's method, and our own script averages over energy, so counts and shares are approximate.", "A shell's centre is the mean energy of the middle 80% of its filled states, over all its element's atoms, and its marks are the means around their 10% and 90% points. Its count includes its share of the bonds, so a formally empty shell has one too.", "What a shell has below the lowest energy that is counted, as in the 2s bands of N, O and F, is left out, so its count can be short.", "Energies are from the Fermi level, and states are counted down to −12 eV. A shell may have gaps between its marks, so its centre is a mean and needn't be a level. Weight in a distant band can pull a mark far out, and the centre too.", "Densities of states are of both spins, and are converged to about 5%, except beside narrow peaks and in dips. Those at the Fermi level are averaged over about 0.1 eV, so beside a steep edge they take in its tail.", "The rest of the states lies in shells that aren't named, such as most elements' outer s, or in no orbital, as between the atoms. Most metals' empty p shells aren't projected on, so their neighbours' counts and shares take in part of that weight.", "These states are calculated without spin–orbit coupling, which would split Ta 5d.", "The remaining notes are on the crystal's structure and ground state.", "A real form can lie above another if it is made at high pressure or temperature. DFT can also misrank two forms, as r²SCAN puts rutile above anatase, and hcp Co above bcc.", "Without a U, r²SCAN can turn an insulating oxide or halide with moments into a metal.", "r²SCAN can give a metal moments that are too large, or that the real one lacks, and can choose the wrong order."], "caution": "The crystal's structure or ground state is in some doubt; see the notes after the results.", "values": {"filled_shells": {"Cu 3d": {"electrons_per_atom": 9.2, "centre_eV": -2.79, "lower_mark_eV": -5.3, "upper_mark_eV": -1.0}, "Ta 5d": {"electrons_per_atom": 2.3, "centre_eV": -5.33, "lower_mark_eV": -6.9, "upper_mark_eV": -2.8}, "O 2p": {"electrons_per_atom": 4.9, "centre_eV": -4.05, "lower_mark_eV": -6.5, "upper_mark_eV": -1.9}}, "states_at_the_fermi_level_per_eV_per_atom": 0.11, "mean_states_per_eV_per_atom_in_ranges_from_the_fermi_level": {"−1.5 to 0 eV": 0.21, "−0.3 to 0 eV": 0.095, "0 to 0.3 eV": 0.087, "0 to 1.5 eV": 0.074}, "shares_at_the_fermi_level_percent": {"Cu 3d": 63, "O 2p": 25, "Ta 5d": 8, "the rest": 4}, "states_at_the_fermi_level_per_eV_per_atom_of_its_element": {"Cu 3d": 0.63, "Ta 5d": 0.039, "O 2p": 0.041}}, "structure": {"cell": {"a": 4.735, "c": 9.131}, "sites": [["Cu", "2a", 0, 0, 0], ["Ta", "4e", 0, 0, 0.3317], ["O", "4f", 0.3098, 0.3098, 0], ["O", "8j", 0.2965, 0.2965, 0.3247]], "relaxed_in": "r²SCAN", "starting_structure": "a calculated one from the Materials Project"}, "ground_state": {"method": "r²SCAN", "program": "our DFT code", "energy_above_hull_meV_per_atom": 40, "magnetic_order": "ferromagnetic", "kind_of_order_is_decided_in_this_method": false}, "notes_on_the_results": {"notes": ["Within 1.5 eV of the Fermi level the density of states, per eV and atom and averaged over about 0.1 eV, is highest (0.68) at the lower end of that range. Within 1.5 eV of the Fermi level it is lowest (0.000) at +1.45 eV.", "The remaining notes are on the crystal's structure and ground state.", "Another structure of this formula, one from OQMD in space group Pmmm, lies 38 meV per atom below the crystal.", "The magnetic order is undecided, since the lowest states are too close to rank with confidence.", "A distortion to a lower symmetry strains the crystal by up to 1.2% and shifts atoms by up to 0.06 Å, which is averaged out in the structure that is given."]}, "run_times": {"this_property": ["Our DFT code, r²SCAN single point with density of states (36 atoms, 6×6×6 k-mesh, 11×11×11 k-mesh for the density of states, spin-polarised): 20 min on 16 vCPUs (Intel Xeon)."]}}